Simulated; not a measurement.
{"step": "Al(N(CH3)2)(Me-amd)* → Al(Me-amd)* + N(CH3)2*", "abbreviations": {"Me-amd": "N,N'-dimethylacetamidinate, C4H9N2"}, "face": "RuAl(100)", "about": "Part of a network of reactions for the thermal atomic layer deposition of RuAl on itself. The slab was cut from the crystal at rev-vdW-DF2's lattice (a = 2.993 Å), and is 8.8 Å thick, with its lowest 57% of atoms held and Al outermost. In rev-vdW-DF2 it had the lowest surface energy of 8 endings of 5 low-index faces that aren't polar, each in its smallest cell, at chemical potentials midway between those of the film's equilibria with its two neighbouring solids. In rev-vdW-DF2's tests of this slab with Cl, CO and an adatom, a finer k-mesh than the energies' moved an energy of adsorption by up to 0.02 eV (0.9%), a wider cell (where the site was the same) by 0.02 eV (0.9%), and more held layers by 0.02 eV (1.2%), where the percentages are of those energies' mean size.", "method": "Plane-wave PAW DFT in our DFT code. rev-vdW-DF2 made the structures and vibrations, from starts that learned potentials proposed, and r²SCAN+rVV10, optB88-vdW and RPBE are single points on those structures. optB88-vdW is close kin to rev-vdW-DF2, so their agreement shows little, and RPBE has no dispersion, so it binds large fragments too weakly. A star marks what is adsorbed. Each fragment is alone in its cell on a clean face, where a film that grows is crowded and rough. Energies are electronic, with no zero-point energy unless they say so. The slab is Al72Ru54, with its lowest 72 atoms held, in a cell of 1.61 nm² by 27.5 Å, with a dipole correction. Its k-mesh is 2×2 shifted for structures and 3×3 for energies, which are extrapolated from a Gaussian smearing of 0.2 eV. Each energy had a search for lower electronic states. rev-vdW-DF2's also tested for a magnet, and the other methods have spin only where it found one. Wavenumbers are with the slab held still, so by the reduced mass the stretch of a bond to one of its atoms is too low, by up to about half where that atom is much the lighter. Reactants and products are each at their lowest found, and apart, from runs that aren't among those timed here. Atoms count as bonded within 1.22 times the sum of their covalent radii plus 0.1 Å, and hollows of different stacking aren't told apart.", "search": "The learned potential PET-MAD began 18 scans and 40 guesses with the bonds half made, and refined the lowest, which it also tried at 24 other places. Another learned potential climbed from 32 copies of the lowest tops. DFT tried 3 of the lowest paths, and a lower one may exist. Moves between sites and conformers are taken to be faster than the step. One calculator jumped between all these structures, which is the likely cause of any warning on its trajectory's energy.", "known_errors": ["Against 15 barriers of small molecules on Ru, Rh, Ir and NiAl, derived from measurements (three are those of functionals that match molecular beams, one of them RPBE), the mean absolute error was 0.41 eV (46% of the mean size) in rev-vdW-DF2, 0.50 (55%) in r²SCAN+rVV10, 0.35 (39%) in optB88-vdW and 0.16 (18%) in RPBE. On average rev-vdW-DF2 put the 7 from the gas 0.56 eV (77%) too low, the 5 splittings on the surface 0.29 eV (31%) too low and the 3 recombinations 0.28 eV (22%) too high. In rev-vdW-DF2, 29 differences between them of over 0.2 eV (0.87 on average) were 58% off, and 86% had the right sign. So rev-vdW-DF2 missed our pass mark (0.2 eV and 25%, with differences under 50% off and 85% right in sign). RPBE met it. Trends between faces are barely tested. No measured case had a halogen, a precursor or a large ligand, or was on Mo or a silicide.", "In all 26 whole reactions that were checked against tabulated enthalpies (of metal halides, carbonyls and RuO₄), all four methods put the way from the gaseous precursor to the film too far uphill, by a mean 1.6 to 1.9 eV a molecule (47% to 57% of the mean size). Their spread doesn't show this error, and how it's shared among the steps is unknown.", "A random 162 steps were searched again on PET-MAD alone, about three times as hard and from another seed. In rev-vdW-DF2 its top was over 0.1 eV lower (about 14% of a typical barrier) in 24, and that much higher in 11. Only 10 of the lower ones were converged saddles that lead to the products, and those were at most 0.5 eV lower.", "As a test of the program alone, VASP made r²SCAN+rVV10 single points on the same structures for 1099 steps of smaller fragments without spin. Its barriers differed from our DFT code's by a mean 0.004 eV (0.6% of their mean size), and by at most 0.03."], "outcome": "The top is a saddle that was converged on DFT's forces, with a negative curvature along its mode. DFT relaxations from its two sides gave the structures before and after it. Those could stop at 0.05 eV/Å, so either may be a shelf and no true minimum.", "top_above_the_reactants_eV": {"rev-vdW-DF2": 0.89, "r²SCAN+rVV10": 1.12, "optB88-vdW": 0.95, "RPBE": 0.81, "range": "0.31 eV, 33% of their mean size (0.23 eV without RPBE)"}, "reaction_energy_eV": {"rev-vdW-DF2": 0.38, "r²SCAN+rVV10": 0.84, "optB88-vdW": 0.31, "RPBE": 0.32, "range": "0.53 eV, 115% of their mean size (0.53 eV without RPBE)", "signs": "agree"}, "rates": {"about": "By transition-state theory, at kT/h over the highest in free energy of the top and the two sides, with no tunnelling, diffusion or count of equivalent paths. Where two fragments meet, a constant is per site, and is to be multiplied by both coverages. The adsorbate's atoms vibrate harmonically on a rigid slab, with imaginary modes and those under 50 cm⁻¹ raised to that, which understates the entropy of what is loosely bound.", "°C": [200, 300, 400], "forward": {"rev-vdW-DF2_zero_point_change_to_the_top_eV": -0.04, "rev-vdW-DF2_prefactor_over_the_top_at_300_°C_per_s": "5.4e+13", "log10_rate_constant_per_s": {"rev-vdW-DF2": [4.5, 6.2, 7.4], "r²SCAN+rVV10": [2.1, 4.2, 5.7], "optB88-vdW": [3.9, 5.7, 6.9], "RPBE": [5.4, 6.9, 8.0], "range": [3.3, 2.7, 2.3], "range_without_RPBE": [2.4, 2.0, 1.7]}}, "backward": {"rev-vdW-DF2_zero_point_change_to_the_top_eV": -0.01, "rev-vdW-DF2_prefactor_over_the_top_at_300_°C_per_s": "4.0e+13", "log10_rate_constant_per_s": {"rev-vdW-DF2": [8.3, 9.2, 9.9], "r²SCAN+rVV10": [10.8, 11.3, 11.7], "optB88-vdW": [6.9, 8.1, 8.9], "RPBE": [8.4, 9.4, 10.1], "range": [3.9, 3.2, 2.8], "range_without_RPBE": [3.9, 3.2, 2.8]}}}, "in_rev-vdW-DF2": {"apart": {"Al(N(CH3)2)(Me-amd)*": "Al to 4 Al and 1 Ru; N to 1 Al (×2); C to 1 Al", "Al(Me-amd)*": "Al to 3 Al; N to 1 Al (×2); C to 1 Al", "N(CH3)2*": "N to 2 Al"}, "along_the_path": {"before": {"eV_against_the_top_on_the_structures_mesh": -0.7, "parting_Al1–N6_Å": 2.02, "bonded": "Al to 4 Al and 1 Ru; N to 1 Al (×3)"}, "top": {"eV_against_the_top_on_the_structures_mesh": 0.0, "parting_Al1–N6_Å": 3.01, "bonded": "Al to 4 Al and 1 Ru; N to 1 Al (×3)"}, "after": {"eV_against_the_top_on_the_structures_mesh": -0.4, "parting_Al1–N6_Å": 3.58, "bonded": "Al to 4 Al and 1 Ru; N to 2 Al; N to 1 Al (×2)"}}, "at_the_top": {"bonds_to_the_slab_Å": {"Al1–Al(s)": [2.62, 2.74, 2.81, 2.87], "Al1–Ru(s)": [2.75], "N6–Al(s)": [1.95], "N15–Al(s)": [2.14], "N21–Al(s)": [2.14]}, "own_bonds_Å": {"C2–N6": 1.46, "N6–C7": 1.45, "Al1–N15": 2.07, "C11–N15": 1.47, "Al1–C16": 2.49, "N15–C16": 1.36, "C16–C17": 1.49, "Al1–N21": 2.08, "C16–N21": 1.38, "N21–C22": 1.47}, "bader_charge_e": -1.24, "bader_charges_e": {"Al1": 0.97, "C2": 0.32, "N6": -1.36, "C7": 0.34, "C11": 0.32, "N15": -1.46, "C16": 0.81, "C17": 0.02, "N21": -1.45, "C22": 0.31}, "work_function_eV": {"clean": 3.39, "with_it": 2.94}, "d_band_centre_of_the_bonded_atoms_when_clean_eV": -1.23, "largest_move_of_a_slab_atom_Å": 0.31, "wavenumbers_cm-1": "133i 66 73 96 102 119 132 144 168 187 197 212 215 217 237 249 252 263 263 281 291 328 345 351 477 510 532 552 756 916 917 975 1019 1026 1061 1089 1097 1106 1112 1119 1132 1146 1196 1311 1336 1347 1370 1386 1393 1398 1402 1408 1420 1424 1427 1433 1436 1441 1444 1448 2821 2830 2843 2853 2863 2889 2901 2905 2959 2971 2973 2998 2999 3007 3045", "structure_Å": "Al1 0.00 0.00 1.75; C2 2.67 -1.54 2.84; H3 3.60 -2.00 3.24; H4 2.03 -1.28 3.71; H5 2.12 -2.31 2.27; N6 2.98 -0.39 2.01; C7 3.67 0.58 2.83; H8 3.04 0.95 3.67; H9 3.97 1.47 2.25; H10 4.59 0.16 3.28; C11 -3.04 -0.13 2.92; H12 -2.85 -0.13 4.01; H13 -3.08 -1.17 2.58; H14 -4.01 0.34 2.72; N15 -1.95 0.54 2.19; C16 -1.53 1.75 2.65; C17 -2.18 2.47 3.78; H18 -1.93 3.54 3.76; H19 -3.27 2.36 3.75; H20 -1.82 2.07 4.76; N21 -0.24 2.00 2.24; C22 0.55 2.97 3.03; H23 0.54 2.72 4.10; H24 1.59 2.92 2.67; H25 0.19 4.00 2.88; Ru(s) 0.09 0.21 -0.99; Al(s) 0.08 -2.02 0.09; Al(s) 0.01 2.38 0.15; Al(s) 2.36 0.10 0.23; Al(s) -2.15 0.28 0.08"}}, "notes": ["Whatever has over nine atoms other than H is in a wider cell than the rest. Each energy is taken against its own cell's clean slab."], "run_times": ["a search for a fragment's poses with the learned potential PET-MAD (151 atoms): 1,007 s on 16 vCPUs (AMD EPYC).", "a search for a step's saddles with the learned potential PET-MAD (151 atoms): 2,241 s on 16 vCPUs (Intel Xeon).", "rev-vdW-DF2 search for a saddle and its ends in our DFT code, with the learned potential PET-MAD choosing the steps (151 atoms): 3,014 s on 16 vCPUs (Intel Xeon).", "rev-vdW-DF2 relaxation of a slab in our DFT code (126 atoms): 84 s on 16 vCPUs (AMD EPYC).", "rev-vdW-DF2 single point on a slab in our DFT code, with a search for lower electronic states, 3 runs (126 to 151 atoms): 52 to 1,015 s each on 16 vCPUs (AMD EPYC, Intel Xeon).", "r²SCAN+rVV10 single point on a slab in our DFT code, with a search for lower electronic states, 2 runs (126 to 151 atoms): 325 to 357 s each on 16 vCPUs (AMD EPYC, Intel Xeon).", "optB88-vdW single point on a slab in our DFT code, with a search for lower electronic states, 2 runs (126 to 151 atoms): 91 to 136 s each on 16 vCPUs (AMD EPYC, Intel Xeon).", "RPBE single point on a slab in our DFT code, with a search for lower electronic states, 2 runs (126 to 151 atoms): 63 to 112 s each on 16 vCPUs (AMD EPYC, Intel Xeon).", "searches for saddles and their ends with a learned potential, and not DFT (151 atoms): 36 s on one shared H100.", "rev-vdW-DF2 force constants of an adsorbate by finite differences in our DFT code, 5 runs (151 atoms): 719 to 3,070 s each on 16 vCPUs (AMD EPYC, Intel Xeon)."]}